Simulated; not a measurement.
{"formula": "BaPtGa2", "space_group": "Cmcm", "property": "surface energy and work function", "of": {"face": "(0 1 0)", "termination": "Ba, with 2 Ga at 1.60 Å beneath it as cut"}, "method": {"name": "r²SCAN on a slab", "program": "dft", "known_error": "In our r²SCAN tests, work functions were 0.2 eV too low on average and up to 0.7 (37 faces of 16 crystals), and five elements' mean surface energies within 21% of measurement; compounds' are untested."}, "notes": ["The surface stress is rough: in our test on one face of a metal, it went from 0.8 to 1.9 N/m with the mesh and the thickness.", "The cut breaks 25.6 Ba–Ga (3.74 Å), 6.4 Ba–Ba (3.87 Å) and 6.4 Ba–Pt (3.28 Å) bonds per nm², for the two new faces together.", "The slab is bare and stoichiometric. A learned potential (PET-OMat) chose its cut and starting positions, from which r²SCAN relaxed it. A reconstruction may have been missed, and no other thickness was tried.", "The values leave out spin–orbit coupling."], "values": {"surface_energy_J_per_m2": 0.67, "work_function_eV": 1.7, "tensile_surface_stress_averaged_over_directions_N_per_m": 0.6, "outer_atoms_move_out_from_slab_middle_A": {"Ba": -0.23}}, "structure": {"cell": {"a": 4.223, "b": 12.153, "c": 7.405}, "sites": [["Ba", "4c", 0, 0.0469, 0.25], ["Pt", "4c", 0, 0.7768, 0.25], ["Ga", "8f", 0, 0.3212, 0.0595]], "relaxed_in": "r²SCAN", "starting_structure": "a calculated one from the Alexandria database", "slab": {"atoms": 24, "thickness_A": 18.2, "surface_cell": {"a": 4.22, "b": 7.4, "gamma": 90.0}}}, "ground_state": {"method": "r²SCAN", "program": "dft", "energy_above_hull_meV_per_atom": 1, "magnetic_order": "none"}, "run_times": {"this_property": ["The learned potential PET-OMat, first guess at the structure, which DFT may not use (8 atoms): 11 s on 4 vCPUs (AMD EPYC).", "The learned potential PET-OMat, screening and relaxations of candidate slabs, 3 runs (at most 112 atoms): from 45 s (1 face) to 3.0 min (13 faces) on 16 vCPUs (AMD EPYC), summing to 4.6 min.", "r²SCAN relaxation in a fixed cell, 3 runs (cell with vacuum): from 19 s (24 atoms, 45 k-points, 5 steps) to 75 s (40 atoms, 15 k-points, 6 steps) on 16 vCPUs, summing to 2.1 min.", "r²SCAN single point, 6 runs: from 22 s (8 atoms, 1,521 k-points) to 3.3 min (24 atoms, 104 k-points, cell with vacuum) on 16 vCPUs (Intel Xeon), summing to 8.0 min.", "Together these used 3.9 vCPU-hours.", "These runs were for 3 cuts of its faces together."]}}